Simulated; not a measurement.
{"formula": "Tl2TcBr4Cl2", "space_group": "C2/m", "property": "relaxed structure and formation energy", "method": {"name": "r²SCAN+rVV10", "program": "our DFT code"}, "notes": ["A learned potential took the relaxation's first steps, and DFT finished it. No distortion of lower symmetry was looked for, except any that an order of spins or orbitals brings, so the crystal may be unstable against one.", "The values with spin–orbit coupling rest on a further run, with no atom moved and the spins started along c. All the others leave it out. In our tests on six compounds, our DFT code and VASP differed by 0.01 eV per atom on average in the coupling's effect on the formation energy.", "The hull is built from a list of measured and predicted phases of these elements, in the same method. Most of those were relaxed by a learned potential and then loosely by DFT, which in a few left the potential's cell as it was.", "In our tests the cohesive energies of 22 transition metals missed by 0.4 eV per atom on average, and a compound carries its elements' errors in proportion.", "Without spin–orbit coupling, which lowers free atoms of Tl, Pb, Bi and Po, the cohesive energy is too high.", "The density takes Tc's mass number as 98.", "The formation energy is relative to hcp Tl, hcp Tc, solid Br₂ and Cl₂ molecules.", "Our list of phases has no other structure of this formula, so none was compared.", "Technetium has no stable isotope, so this crystal is radioactive.", "Its gap is called direct or indirect in the zone of the magnetic cell, which is twice as large as the crystal's primitive cell and folds its bands.", "Without a U, the gap in r²SCAN+rVV10 of a compound with moments on an open d shell can be several times too narrow.", "r²SCAN+rVV10 can choose the wrong magnetic order, or give one to a crystal that really has none."], "structure": {"cell": {"a": 12.011, "b": 7.23, "c": 7.369, "beta": 127.24}, "sites": [["Tl", "4i", 0.2486, 0, 0.7276], ["Tc", "2a", 0, 0, 0], ["Br", "8j", 0.0231, 0.2449, 0.7823], ["Cl", "4i", 0.2435, 0, 0.2811]], "relaxed_in": "r²SCAN+rVV10", "before_relaxation": {"source": "a calculated one from the Alexandria database", "space_group": "C2/m", "cell": {"a": 12.507, "b": 7.425, "c": 7.567, "beta": 126.61}, "sites": [["Tl", "4i", 0.25, 0, 0.7391], ["Tc", "2a", 0, 0, 0], ["Br", "8j", 0.031, 0.2409, 0.7962], ["Cl", "4i", 0.2319, 0, 0.2847]]}}, "values": {"formation_energy_eV_per_atom": -0.957, "energy_above_hull_meV_per_atom": 0, "cohesive_energy_eV_per_atom": 3.17, "band_gap_eV": 1.57, "gap_is_direct": false, "least_direct_gap_eV": 1.8, "density_g_per_cm3": 5.85, "volume_Å3_per_atom": 28.3, "magnetic_order": "antiferromagnetic", "kind_of_order_is_decided_in_this_method": true, "net_moment_μB_per_formula_unit": 0.0, "formation_energy_with_spin_orbit_eV_per_atom": -0.914, "band_gap_with_spin_orbit_eV": 1.54, "dimensions_of_bonding": 3, "is_polar": false, "nearest_neighbours_Å": {"Tc–Cl": 2.35, "Tc–Br": 2.52, "Tl–Cl": 3.25}, "neighbours": {"Tl": "3 Cl (1 at 3.25 and 2 at 3.62 Å) and 8 Br (4 at 3.46, 2 at 3.58 and 2 at 3.61 Å) [1 more Cl at 4.12 Å]", "Tc": "2 Cl at 2.35 Å and 4 Br at 2.52 Å [TcCl₂Br₄ octahedron]", "Br": "1 Tc at 2.52 Å and 2 Tl at 3.46 Å", "Cl": "1 Tc at 2.35 Å and 3 Tl (1 at 3.25 and 2 at 3.62 Å)"}, "lowest_mixture_of_other_formulas": [{"formula": "Tl2TcBr6", "space_group": "Fm-3m", "share_of_atoms": 0.667, "formation_energy_eV_per_atom": -0.815, "structure_is_from": "OQMD"}, {"formula": "Tl2TcCl6", "space_group": "Fm-3m", "share_of_atoms": 0.333, "formation_energy_eV_per_atom": -1.236, "structure_is_from": "Alexandria"}], "energy_above_that_mixture_meV_per_atom": -2}, "notes_on_the_results": {"notes": ["Through its 8 Br and 3 Cl, Tl shares faces with 4 Tl and 3 Tc, edges with 2 Tl and 1 Tc, and corners with 10 Tl. Through its 4 Br and 2 Cl, Tc shares faces with 6 Tl, and edges with 2 Tl."], "on_the_method": {"known_error": "On compounds with a large volume per atom in our tests, it missed measured formation enthalpies by 0.06 eV per atom and volumes by 1.7% on average. Its competing phases and elements may have used any of our builds. Put on one zero, their energies agreed within 0.13 meV per atom in nine of ten, but about one magnetic run in fifty ended in another state."}}, "run_times": {"relaxation_and_ground_state": ["The learned potential PET-MAD, first guess at the structure, which DFT may not use (9 atoms): 13 s on 4 vCPUs (Intel Xeon).", "Our DFT code, r²SCAN+rVV10 single point, 9 runs: from 5 s (9 atoms, 3×3×3 k-mesh, light settings) to 12 s (9 atoms, 45 k-points, spin-polarised) on 4 vCPUs, summing to 81 s.", "Our DFT code, r²SCAN+rVV10 single point, 3 runs (18 atoms, spin-polarised, light settings): from 9 s (18 k-points) to 17 s (16 k-points) on 16 vCPUs (Intel Xeon), summing to 35 s.", "Our DFT code, r²SCAN+rVV10 relaxation, 4 runs (spin-polarised): from 10 s (9 atoms, 45 k-points, 7 steps) to 15 s (18 atoms, 72 k-points, 4 steps) on 16 vCPUs (AMD EPYC), summing to 49 s.", "Our DFT code, r²SCAN+rVV10 single point with band energies, 4 runs (18 atoms, spin-polarised): from 12 s (72 k-points, bands at 10 k-points) to 30 s (72 k-points, bands at 31 k-points) on 16 vCPUs, summing to 78 s.", "Our DFT code, r²SCAN+rVV10+SOC single point with band energies (18 atoms, 18 k-points, bands at 13 k-points): 20 s on 16 vCPUs (AMD EPYC).", "Together these used 55 vCPU-minutes."]}}